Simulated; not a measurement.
{"formula": "Ba2NdCu3O6", "space_group": "P4/mmm", "property": "electric field gradients and quadrupole couplings", "method": {"name": "r²SCAN+U (U = 3 eV on Cu)", "program": "our DFT code", "known_error": "In our tests on 74 crystals, none a known magnet or with a U, 83 quadrupole couplings lay typically 10% from the measured ones, but small ones can be far off, and in four salts with nearly degenerate d orbitals Fe's Mössbauer splittings were mostly 1.6 to 3 times too large."}, "notes": ["The gradients are for atoms at rest. Vzz is the tensor's principal value of largest size. A coupling is the size of eQVzz/h, for the isotope's tabulated quadrupole moment Q (Stone, IAEA, INDC(NDS)-0833, 2021). A site's number counts its element's sites in the structure's order.", "The gradients are those of the magnetic state, whose order, uneven filling of the orbitals or slight distortion can give a site a gradient or an asymmetry that the structure's symmetry forbids. Where it makes a site's atoms differ, the largest is given. An NQR line leaves out the hyperfine field of that order, which would split it.", "Any hyperfine field from the 4f moments of Nd is left out.", "The remaining notes are on the crystal's structure and ground state.", "Nd is calculated as trivalent, with its 4f electrons held in the core, so their moment and levels are left out. Its PAW file is pslibrary's, regenerated with an added f projector that was set by agreement with VASP.", "In our tests on ten oxides and oxychlorides of divalent Cu, the gap in r²SCAN with a U missed measured ones by 0.4 eV on average, and was from 1.0 too narrow to 0.4 too wide.", "r²SCAN+U can choose the wrong magnetic order, or give one to a crystal that really has none."], "caution": "The crystal's structure or ground state is in some doubt; see the notes after the results.", "structure": {"cell": {"a": 3.898, "c": 11.912}, "sites": [["Ba", "2g", 0, 0, 0.3084], ["Nd", "1a", 0, 0, 0], ["Cu", "1d", 0.5, 0.5, 0.5], ["Cu", "2h", 0.5, 0.5, 0.1468], ["O", "2h", 0.5, 0.5, 0.348], ["O", "4i", 0, 0.5, 0.1285]], "relaxed_in": "r²SCAN+U (U = 3 eV on Cu)", "starting_structure": "a calculated one from the Materials Project"}, "values": {"sites": {"Ba": {"Vzz_1e21_V_per_m2": 14.1, "asymmetry": 0.0, "isotope": "137Ba", "quadrupole_coupling_size_MHz": 80.3, "highest_NQR_line_MHz": 40.1}, "Nd": {"Vzz_1e21_V_per_m2": null}, "Cu1": {"Vzz_1e21_V_per_m2": -12.2, "asymmetry": 0.0, "Vzz_axis": "along c (towards a neighbouring O)", "isotope": "63Cu", "quadrupole_coupling_size_MHz": 65.1, "highest_NQR_line_MHz": 32.6}, "Cu2": {"Vzz_1e21_V_per_m2": -10.2, "asymmetry": 0.0, "Vzz_axis": "along c", "isotope": "63Cu", "quadrupole_coupling_size_MHz": 54.4, "highest_NQR_line_MHz": 27.2}, "O1": {"Vzz_1e21_V_per_m2": 7.57, "asymmetry": 0.0, "isotope": "17O", "quadrupole_coupling_size_MHz": 4.69, "highest_NQR_line_MHz": 1.41}, "O2": {"Vzz_1e21_V_per_m2": 10.2, "asymmetry": 0.33, "isotope": "17O", "quadrupole_coupling_size_MHz": 6.31, "highest_NQR_line_MHz": 1.85}}}, "ground_state": {"method": "r²SCAN+U", "program": "our DFT code", "energy_above_hull_meV_per_atom": 0, "magnetic_order_without_4f_moments": "antiferromagnetic"}, "notes_on_the_results": {"notes": ["In 10²¹ V/m², Vzz comes out as −8.31 (asymmetry 0.00) at Nd. That isn't given as a value, since the 4f electrons are frozen as a round shell, which leaves out their own gradient.", "By Löwdin's projections, Cu1's d orbitals hold 9.64 electrons, and dxy + dx²−y² − (dxz + dyz)/2 − dz² is +0.30, with z along the axis of Vzz; Cu2's d orbitals hold 9.33 electrons, and dxy + dx²−y² − (dxz + dyz)/2 − dz² is −0.55, with z along the axis of Vzz. These counts move charge from anions to cations, so they compare only between sites with like neighbours, and to about 0.03 electron. A positive imbalance makes Vzz more positive, but uneven p orbitals, which aren't counted, often outweigh it.", "The remaining notes are on the crystal's structure and ground state.", "The electrons with a U may settle in several states, and this is the lowest that a search found in this cell."]}, "run_times": {"this_property": ["Our DFT code, r²SCAN+U single point with electric field gradients (24 atoms, 100 k-points, spin-polarised): 26 s on 16 vCPUs (AMD EPYC).", "Our DFT code, r²SCAN+U single point (24 atoms, 100 k-points, spin-polarised): 55 s on 16 vCPUs (AMD EPYC).", "Together these used 22 vCPU-minutes."]}}